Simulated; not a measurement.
{"formula": "ZrNi4Al", "space_group": "F-43m", "property": "plasma frequency and Fermi velocity", "method": {"name": "r²SCAN", "program": "The DFT code and BoltzTraP2 26.3.1", "known_error": "In our tests on 28 metals, its plasma frequencies missed the measured ones by 13% in the median and were mostly too high, most of all in the magnets Fe and FeSn, at 1.7 and 2.6 times the measured."}, "notes": ["BoltzTraP2 interpolated the bands from 220 irreducible k-points. The sums over the Fermi surface are at 300 K, without spin–orbit coupling. The plasma frequency is Drude's, unscreened. All electrons are taken to have one mean free path λ, which isn't calculated. Correlations that make electrons heavier are left out."], "structure": {"cell": {"a": 6.735}, "sites": [["Zr", "4a", 0, 0, 0], ["Ni", "16e", 0.6242, 0.6242, 0.6242], ["Al", "4c", 0.25, 0.25, 0.25]], "relaxed_in": "r²SCAN", "starting_structure": "a calculated one from the Alexandria database"}, "values": {"plasma_frequency_eV": 3.21, "rms_fermi_velocity_1e5_m_per_s": 2.5, "resistivity_times_mean_free_path_1e-16_ohm_m2": 13.3}, "ground_state": {"method": "r²SCAN", "program": "dft", "energy_above_hull_meV_per_atom": 48, "magnetic_order": "none"}, "notes_on_the_results": {"notes": ["On their own k-mesh, these sums have 0.80 states per eV and atom at the Fermi level."]}, "run_times": {"this_property": ["r²SCAN single point with band energies, 5 runs (6 atoms, 8×8×8 k-mesh): from 7 s (bands at 45 k-points) to 24 s (bands at 320 k-points) on 4 vCPUs (AMD EPYC), summing to 79 s.", "BoltzTraP2, band interpolation and Boltzmann transport, 3 runs (6 atoms, 6 bands): from 6 s (45 irreducible k-points) to 8 s (220 irreducible k-points) on 4 vCPUs (AMD EPYC), summing to 20 s.", "Together these used 6.6 vCPU-minutes."]}}